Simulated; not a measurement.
{"formula": "C9H7ClN2", "space_group": "P-1", "property": "orbital make-up of the electronic states", "method": {"name": "r²SCAN+rVV10, with Löwdin's projections of the states", "program": "our DFT code", "known_error": "In our tests on 61 crystals, our DFT code and VASP agreed within 0.05 eV on a centre and 1 point on a share nine times in ten, but another choice of orbitals often changes a share by 10 to 60% of itself, and typically moves a centre by 0.1 eV, or by 0.3 for an early metal's d and 0.7 for a metal's p."}, "notes": ["Our DFT code projects the states on free atoms' orbitals, made orthogonal by Löwdin's method, and our own script averages over energy, so counts and shares are approximate.", "A shell's centre is the mean energy of the middle 80% of its filled states, over all its element's atoms, and its marks are the means around their 10% and 90% points. Its count includes its share of the bonds, so a formally empty shell has one too.", "What a shell has below the lowest energy that is counted, as in the 2s bands of N, O and F, is left out, so its count can be short.", "Energies are from the valence-band top, and states are counted down to −12 eV. A shell may have gaps between its marks, so its centre is a mean and needn't be a level. Weight in a distant band can pull a mark far out, and the centre too.", "The shares of the highest filled and the lowest empty state are means over any states that are degenerate with them. Those within 0.3 eV can differ, since a flatter band nearby can outweigh that state.", "The rest of the states lies in shells that aren't named, such as most elements' outer s, or in no orbital, as between the atoms.", "The remaining notes are on the crystal's structure and ground state.", "In a crystal of molecules, the gap in r²SCAN+rVV10 was typically 35 to 45% narrower than by G₀W₀ in our tests."], "structure": {"cell": {"a": 6.799, "b": 7.176, "c": 9.3, "alpha": 69.71, "beta": 72.29, "gamma": 64.98}, "sites": [["C", "2i", 0.0316, 0.2299, 0.1022], ["C", "2i", 0.058, 0.2579, 0.8055], ["C", "2i", 0.0813, 0.2721, 0.6468], ["C", "2i", 0.1591, 0.7423, 0.9501], ["C", "2i", 0.2422, 0.2348, 0.8612], ["C", "2i", 0.2797, 0.2657, 0.5479], ["C", "2i", 0.3762, 0.7236, 0.844], ["C", "2i", 0.4447, 0.2267, 0.7585], ["C", "2i", 0.4616, 0.2428, 0.6038], ["H", "2i", 0.0607, 0.7091, 0.3943], ["H", "2i", 0.2964, 0.2784, 0.4256], ["H", "2i", 0.3581, 0.8527, 0.7377], ["H", "2i", 0.3836, 0.7629, 0.4768], ["H", "2i", 0.4452, 0.5746, 0.8085], ["H", "2i", 0.4175, 0.7922, 0.1953], ["H", "2i", 0.4911, 0.7264, 0.9025], ["N", "2i", 0.1398, 0.7309, 0.0977], ["N", "2i", 0.2221, 0.2201, 0.0145], ["Cl", "2i", 0.009, 0.2051, 0.2999]], "relaxed_in": "r²SCAN+rVV10", "starting_structure": "a measured one from the Crystallography Open Database"}, "values": {"filled_shells": {"C 2p": {"electrons_per_atom": 2.7, "centre_eV": -4.59, "lower_mark_eV": -9.2, "upper_mark_eV": -0.6}, "H 1s": {"electrons_per_atom": 0.7, "centre_eV": -4.95, "lower_mark_eV": -9.3, "upper_mark_eV": -2.8}, "N 2p": {"electrons_per_atom": 3.5, "centre_eV": -3.5, "lower_mark_eV": -9.1, "upper_mark_eV": -0.3}, "Cl 3p": {"electrons_per_atom": 5.1, "centre_eV": -2.97, "lower_mark_eV": -6.3, "upper_mark_eV": -1.2}}, "shares_within_0.3_eV_of_the_valence_band_top_percent": {"C 2p": 59, "N 2p": 27, "Cl 3p": 6, "H 1s": 2, "the rest": 6}, "shares_within_0.3_eV_of_the_conduction_band_bottom_percent": {"C 2p": 53, "N 2p": 41, "Cl 3p": 2, "H 1s": 1, "the rest": 4}, "shares_of_the_highest_filled_state_percent": {"C 2p": 81, "N 2p": 13, "Cl 3p": 4, "H 1s": 1, "the rest": 1}, "shares_of_the_lowest_empty_state_percent": {"C 2p": 53, "N 2p": 39, "Cl 3p": 2, "H 1s": 2, "the rest": 4}}, "ground_state": {"method": "r²SCAN+rVV10", "program": "our DFT code", "energy_above_hull_meV_per_atom": 274, "magnetic_order": "none"}, "notes_on_the_results": {"notes": ["The remaining notes are on the crystal's structure and ground state.", "Its volume ends 6% smaller than in the measured structure from which it began. The calculation leaves out thermal and zero-point expansion."]}, "run_times": {"this_property": ["Our DFT code, r²SCAN+rVV10 single point with density of states (38 atoms, 48 k-points, 567-point k-mesh for the density of states): 54 s on 16 vCPUs (AMD EPYC)."]}}